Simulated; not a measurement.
{"formula": "RbCoFe2Br8", "space_group": "P1", "property": "Bader charges", "method": {"name": "r²SCAN+U+rVV10 (U = 2.3 eV on Co and 2.5 eV on Fe), with Bader's analysis of the density", "program": "our DFT code", "known_error": "In our tests on over 100 crystals, our DFT code's and VASP's mean charges of an element differed by 0.01 e in the median, and by about 0.3 e at most, in perchlorates, where our DFT code's match a calculation with all the electrons."}, "notes": ["Sites are numbered by element in the order of the structure's list, and are given only where an element's atoms differ by 0.05 e or more.", "A Bader charge is not an oxidation state: in a salt it's usually smaller, and in an alloy it also counts how the atoms share the space.", "Our own script averages the atoms' charges, and gives any maximum of the density on a bond between two like atoms of a non-metal or metalloid to those atoms.", "The remaining notes are on the crystal's structure and ground state.", "In our tests on five chlorides and bromides, the gap in r²SCAN with a U was up to 1.5 eV too narrow.", "r²SCAN+U+rVV10 can choose the wrong magnetic order, or give one to a crystal that really has none.", "With a U, an order of the d orbitals can distort a crystal far more than it really does."], "caution": "The crystal's structure or ground state is in some doubt; see the notes after the results.", "structure": {"cell": {"a": 6.454, "b": 6.498, "c": 9.558, "alpha": 82.96, "beta": 82.58, "gamma": 69.48}, "sites": [["Rb", "1a", 0, 0, 0], ["Co", "1a", 0.9943, 0.0002, 0.5169], ["Fe", "1a", 0.3975, 0.3963, 0.3025], ["Fe", "1a", 0.6288, 0.6297, 0.7196], ["Br", "1a", 0.2181, 0.7276, 0.7048], ["Br", "1a", 0.2436, 0.2459, 0.5094], ["Br", "1a", 0.2807, 0.7872, 0.3044], ["Br", "1a", 0.3242, 0.3133, 0.088], ["Br", "1a", 0.685, 0.6772, 0.9548], ["Br", "1a", 0.727, 0.2199, 0.7074], ["Br", "1a", 0.7669, 0.7676, 0.4904], ["Br", "1a", 0.7912, 0.2823, 0.3057]], "relaxed_in": "r²SCAN+U+rVV10 (U = 2.3 eV on Co and 2.5 eV on Fe)", "starting_structure": "a calculated one from the Alexandria database"}, "values": {"mean_charges_e": {"Rb": 0.87, "Co": 1.14, "Fe": 1.31, "Br": -0.58}, "charges_of_unlike_sites_e": {"Fe1": 1.42, "Fe2": 1.21, "Br1": -0.63, "Br2": -0.49, "Br3": -0.54, "Br4": -0.53, "Br5": -0.68, "Br6": -0.63, "Br7": -0.59, "Br8": -0.54}, "mean_basin_volumes_Å3": {"Rb": 29.7, "Co": 11.7, "Fe": 13.6, "Br": 36.5}}, "ground_state": {"method": "r²SCAN+U+rVV10", "program": "our DFT code", "energy_above_hull_meV_per_atom": 79, "magnetic_order": "ferrimagnetic", "kind_of_order_is_decided_in_this_method": false}, "notes_on_the_results": {"notes": ["The basins leave out 3% of the cell, where the density is under 0.001 electrons per bohr³.", "The remaining notes are on the crystal's structure and ground state.", "The crystal's structure is within 0.1 Å of space group Cm.", "The crystal's relaxation began in space group C2/m with 12 atoms in the primitive cell, and didn't keep that symmetry.", "The magnetic order is undecided, since the lowest states are too close to rank with confidence."]}, "run_times": {"this_property": ["Our DFT code, r²SCAN+U+rVV10 single point with Bader charges (12 atoms, 120 k-points, spin-polarised): 85 s on 16 vCPUs (Intel Xeon)."]}}